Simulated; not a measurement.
{"formula": "C16H4AgCl4N8", "space_group": "I4_1/a", "property": "band gap", "method": {"name": "HSE06, without phonons or spin–orbit coupling", "program": "dft", "known_error": "In our tests HSE06 closed several narrow gaps, of up to 0.3 eV, and an optical one of 0.75 eV. A zero can also be false where the real crystal has a lower symmetry."}, "notes": ["The calculation keeps the crystal's symmetry, so it could miss a gap that needs orbitals or charges to order, or atoms to pair."], "values": {"band_gap_eV": 0.0}, "structure": {"origin_choice": 2, "cell": {"a": 22.134, "c": 3.663}, "sites": [["Ag", "4a", 0, 0.25, 0.125], ["C", "16f", 0.021, 0.0574, 0.8972], ["C", "16f", 0.0383, 0.4616, 0.7928], ["C", "16f", 0.0581, 0.0209, 0.0945], ["C", "16f", 0.0606, 0.3743, 0.4864], ["N", "16f", 0.0536, 0.3251, 0.3775], ["N", "16f", 0.0752, 0.4281, 0.5916], ["H", "16f", 0.0359, 0.1021, 0.8168], ["Cl", "16f", 0.1291, 0.0443, 0.2115]], "relaxed_in": "r²SCAN+rVV10", "starting_structure": "a measured one from the Crystallography Open Database"}, "ground_state": {"method": "r²SCAN+rVV10", "program": "dft", "energy_above_hull_meV_per_atom": 403, "band_gap_eV": 0.0, "magnetic_order": "none"}, "notes_on_the_results": {"notes": ["The remaining notes are on the crystal's structure and ground state.", "The ground state's Fermi level lies about 0.2 eV above a gap of about 0.4 eV, with 2 electrons between them for every 66 atoms, and about 0.8 eV below a gap of about 2.2 eV, with 6 holes between them for every 66 atoms."]}, "run_times": {"this_property": ["HSE06 single point with band energies (66 atoms, 5 k-points, bands at 6 k-points): 71 s on 16 vCPUs (AMD EPYC).", "HSE06 single point (66 atoms, 5 k-points): 29 s on 16 vCPUs (AMD EPYC).", "Together these used 27 vCPU-minutes."]}}